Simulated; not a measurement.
{"formula": "Ti2Ta3Ru", "space_group": "P6_3/mmc", "property": "optical response and colour of a metal", "method": {"name": "r²SCAN", "program": "dft", "known_error": "In our tests on 21 metals, its reflectance near 633 nm missed the measured one by 4 percentage points in the median, but by 19 to 28 in copper, TiN and AuAl₂, and in an earlier test by 38 in VN."}, "notes": ["The spectrum is that of independent particles, without local fields or spin–orbit coupling. The free electrons' damping isn't calculated, but taken as 0.1 eV. The transitions between bands are smeared by 0.1 eV, and their lifetimes, which would smooth peaks and dips, are left out.", "A reflectance is a flat surface's at normal incidence, and the colour is that of its mirror reflection in daylight. They and ε are means over polarisations. The film is free-standing and has that mean ε, and the sunlight is AM1.5G. The sphere is far smaller than the wavelength, and a value for a range is a mean over photon energy. The dip is the lowest clear local minimum from 390 to 750 nm, and its place is only rough.", "The lowest plasmon is taken as the first energy at which ε₁ rises through zero with an ε₂ under 2, or under 5 if that zero is sharp. The strongest peak of energy loss can lie far higher. Over 8 eV ε₁ often grazes zero, so the plasmon can be many eV wide, and another zero could have counted. Its energy hasn't been tested against measurement."], "structure": {"cell": {"a": 5.503, "c": 8.154}, "sites": [["Ti", "4f", "1/3", "2/3", 0.0629], ["Ta", "6h", 0.8306, 0.6612, 0.25], ["Ru", "2a", 0, 0, 0]], "relaxed_in": "r²SCAN", "starting_structure": "a guess, made by putting other elements into a known structure and scaling its cell"}, "values": {"unscreened_plasma_energy_of_free_electrons_eV": 2.92, "least_unscreened_plasma_energy_over_polarisations_eV": 1.95, "polarisation_of_plasmon_and_onset": "across c", "lowest_plasmon_eV": 18.58, "interband_onset_eV": null, "reflectance_percent": {"450 nm": 52, "550 nm": 54, "633 nm": 65, "650 nm": 66}, "permittivity_at_633_nm": {"ε1": -9.4, "ε2": 25}, "dip_in_reflectance": {"wavelength_nm": 400, "reflectance_percent": 48}, "interband_ε2": {"0.5 eV": 67, "0.75 eV": 55, "1 eV": 51, "1.25 eV": 50, "1.5 eV": 47, "2 eV": 23, "3 eV": 17, "5 eV": 12}, "plasmonic_quality_−ε1/ε2_at_633_nm": 0.38, "colour_CIELAB": {"L*": 79, "a*": 5, "b*": 3, "C*": 6}, "sunlight_absorbed_by_an_opaque_piece_percent": 38, "daylight_through_a_10_nm_film_percent": 22, "width_of_hyperbolic_range_eV": 0.0, "absorption_of_a_small_sphere_in_water_um2_per_um3": {"400 to 700 nm": 12, "700 to 1350 nm": 2.8}, "mean_interband_ε2_from_800_to_2500_nm": 53}, "ground_state": {"method": "r²SCAN", "program": "dft", "energy_above_hull_meV_per_atom": 186, "magnetic_order": "none"}, "notes_on_the_results": {"notes": ["The free electrons' plasma energy is 2.92 eV (3.3 across c and 2.0 along c). The plasmon is given for light polarised across c, where the crystal conducts best. That polarisation's ε₁ first rises through zero at 0.46 eV, but with an ε₂ of 75 that is too damped to count as a plasmon. The lowest zero that is sharp, or has little loss, is the plasmon at 18.58 eV.", "For light polarised across c, the ε₂ of the transitions between bands is already over 1 at 0.3 eV, the lowest energy that is looked at, so no onset is given. A clear window, in which it stays under 1 just above the plasmon, is looked for only where the plasmon lies under 5 eV.", "At 633 nm, depending on the polarisation, it reflects 64% across c and 66% along c, a contrast of 3 points by the unrounded values.", "The absorption of a small sphere of it in water has no strong, clear peak between 0.5 and 5 eV, but rises to 41 μm² per μm³ by 5 eV. The sphere's plasmon needs ε₁ near −3.5 and a small ε₂.", "From 2.64 eV to 3.06 eV, ε₁ is negative for one polarisation and positive for another, and that is the widest of several such stretches. But to count as hyperbolic it has to be larger in size than ε₂ in both, and no such range is 0.05 eV wide. Within that stretch it comes nearest at 2.81 eV, where ε is 2.9 + 18i across c and −3.6 + 22i along c."]}, "run_times": {"this_property": ["r²SCAN single point with independent-particle optics (12 atoms, 384 k-points, 204 bands, k·p interpolation between the k-points): 2.2 min on 4 vCPUs (AMD EPYC)."]}}